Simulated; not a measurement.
{"formula": "Cd2Os2O7", "space_group": "Fd-3m", "property": "relaxed structure and formation energy", "method": {"name": "r²SCAN", "program": "dft", "known_error": "On oxides and halides in our tests, it missed measured formation enthalpies by 0.07 eV per atom and volumes by 1% on average. Its competing phases and elements may have used any of our builds. Put on one zero, their energies agreed within 0.13 meV per atom in nine of ten, but about one magnetic run in fifty ended in another state."}, "notes": ["A learned potential took the relaxation's first steps, and DFT finished it. No distortion of lower symmetry was looked for, except any that an order of spins or orbitals brings, so the crystal may be unstable against one.", "The values with spin–orbit coupling rest on a further run, with no atom moved and the spins started along c. All the others leave it out.", "The hull is built from a list of measured and predicted phases of these elements, in the same method. Most of those were relaxed by a learned potential and then loosely by DFT, which in a few left the potential's cell as it was.", "In our tests the cohesive energies of 22 transition metals missed by 0.4 eV per atom on average, and a compound carries its elements' errors in proportion.", "A label such as O1 counts that element's sites, in the structure's order.", "The formation energy is relative to hcp Cd, hcp Os and O₂ molecules.", "Our list of phases has no other structure of this formula, so none was compared.", "Its gap is called direct or indirect in the zone of the magnetic cell, which is twice as large as the crystal's primitive cell and folds its bands.", "With spin–orbit coupling a gap in r²SCAN is usually too narrow, so it needn't be nearer the real one than the gap without.", "The magnetic orders were compared without spin–orbit coupling, which is strong on Os, and can change which is lowest.", "r²SCAN can choose the wrong magnetic order, or give one to a crystal that really has none."], "caution": "Some of these results are doubtful; see the notes after them.", "structure": {"origin_choice": 2, "cell": {"a": 10.196}, "sites": [["Cd", "16c", 0, 0, 0], ["Os", "16d", 0.5, 0.5, 0.5], ["O", "8a", 0.125, 0.125, 0.125], ["O", "48f", 0.4309, 0.125, 0.125]], "relaxed_in": "r²SCAN", "before_relaxation": {"source": "a calculated one from the Materials Project", "space_group": "Fd-3m", "origin_choice": 2, "cell": {"a": 10.309}, "sites": [["Cd", "16c", 0, 0, 0], ["Os", "16d", 0.5, 0.5, 0.5], ["O", "8a", 0.125, 0.125, 0.125], ["O", "48f", 0.4326, 0.125, 0.125]]}}, "values": {"formation_energy_eV_per_atom": -1.244, "energy_above_hull_meV_per_atom": 0, "cohesive_energy_eV_per_atom": 4.72, "band_gap_eV": 0.36, "gap_is_direct": false, "least_direct_gap_eV": 0.49, "density_g_per_cm3": 8.99, "volume_Å3_per_atom": 12.05, "magnetic_order": "antiferromagnetic", "kind_of_order_is_decided_in_this_method": true, "net_moment_μB_per_formula_unit": 0.0, "formation_energy_with_spin_orbit_eV_per_atom": -1.246, "band_gap_with_spin_orbit_eV": 0.24, "dimensions_of_bonding": 3, "is_polar": false, "nearest_neighbours_Å": {"Os–O": 1.94, "Cd–O": 2.21}, "neighbours": {"Cd": "8 O (2 at 2.21 and 6 at 2.58 Å, the nearest two 180° apart)", "Os": "6 O at 1.94 Å [OsO₆ octahedron]", "O1": "4 Cd at 2.21 Å", "O2": "2 Os at 1.94 Å (137° apart) and 2 Cd at 2.58 Å"}, "shortest_distances_of_other_pairs_Å": {"Cd–Cd": 3.6, "Cd–Os": 3.6, "Os–Os": 3.6}, "lowest_mixture_of_other_formulas": [{"formula": "CdOs3O9", "space_group": "P2_1/m", "share_of_atoms": 0.591, "formation_energy_eV_per_atom": -1.136, "structure_is_by_analogy": true}, {"formula": "CdO", "space_group": "Fm-3m", "share_of_atoms": 0.273, "formation_energy_eV_per_atom": -1.257, "structure_is_from": "the Materials Project"}, {"formula": "OsO2", "space_group": "P4_2/mnm", "share_of_atoms": 0.136, "formation_energy_eV_per_atom": -1.048, "structure_is_from": "the Materials Project"}], "energy_above_that_mixture_meV_per_atom": -87}, "measured": ["The measured least direct gap is 0.158 eV, in the antiferromagnetic phase, at 150 K, by optical reflectance spectroscopy, on a single crystal (Sohn et al., Physical Review Letters, 2015).", "The measured magnetic order is antiferromagnetic, in an all-in/all-out pattern, down to 4 K, by neutron diffraction, on a powder (Calder et al., Nature Communications, 2016).", "The measured ordered moment of its Os atoms is 0.59 μB, by neutron diffraction (quoted by Kataoka et al., arXiv:2112.11558, 2021).", "The measured Néel temperature is 227 K, by magnetic susceptibility, on a polycrystal (Hiroi et al., arXiv:1502.00191, 2015).", "The measured bulk modulus is 190.4 GPa, at 4 K, by x-ray diffraction under pressure, on a single crystal (Wang et al., Nature Communications, 2018).", "The measured slope of the bulk modulus with pressure is 4.2, at 4 K, by x-ray diffraction under pressure, on a single crystal (Wang et al., Nature Communications, 2018).", "The measured Debye temperature is 463 K, where a polycrystal gave 354 K, from the low-temperature heat capacity, on about ten single crystals (Mandrus et al., arXiv:cond-mat/0010364, 2000).", "The measured linear thermal expansion is 4.3 × 10⁻⁶/K, at room temperature, by x-ray diffraction, on a powder (Hanawa et al., arXiv:cond-mat/0109050, 2001).", "The measured highest Raman-active phonon that isn't an LO mode is about 774 cm⁻¹, at 15 K, by Raman scattering, on a single crystal (Nguyen et al., Nature Communications, 2017).", "A real order can be non-collinear, or repeat over a longer distance than any of the few arrangements that are calculated.", "An ordered moment that is measured by neutrons includes the orbital part, and in an antiferromagnet is lowered by zero-point fluctuations of the spins, while a calculated one is the spin within a sphere.", "Measured: band gap 0.08 eV (pyrochlore, resistivity).", "Measured: smallest direct gap 0.15 eV (cubic pyrochlore, single crystal, optical conductivity).", "Measured: smallest direct gap 0.16 eV (pyrochlore, 0 K, optical conductivity)."], "notes_on_the_results": {"notes": ["Through its 8 O, Cd shares edges with 6 Cd and 6 Os. Through its 6 O, Os shares edges with 6 Cd, and corners with 6 Os (Os–O–Os 137°).", "The relaxed crystal is itself among the listed phases, one from the Materials Project, and the Materials Project or the COD lists a sample in its space group.", "In its magnetic order, a distortion shifts atoms by up to 0.07 Å, which is averaged out in the structure that is given. Before that averaging, Os has 6 O (2 at 1.91, 2 at 1.93 and 2 at 1.97 Å).", "Its band edges weren't searched for again with spin–orbit coupling, so its gap with that may be too wide.", "Without a U, the gap in r²SCAN of a compound with moments on an open d shell can be several times too narrow."]}, "run_times": {"relaxation_and_ground_state": ["r²SCAN single point, 4 runs (22 atoms): from 7 s (5×5×5 k-mesh, light settings) to 14 s (4×4×4 k-mesh, spin-polarised) on 4 vCPUs (AMD EPYC), summing to 43 s.", "r²SCAN single point, 8 runs (spin-polarised): from 8 s (22 atoms, 5×5×5 k-mesh, light settings) to 31 s (44 atoms, 72 k-points) on 16 vCPUs (AMD EPYC), summing to 2.8 min.", "r²SCAN relaxation, 4 runs (spin-polarised): from 18 s (22 atoms, 6×6×6 k-mesh, 5 steps) to 3.6 min (44 atoms, 72 k-points, 10 steps) on 16 vCPUs (AMD EPYC), summing to 7.2 min.", "r²SCAN single point (44 atoms, 32 k-points, spin-polarised): 11 min on 16 vCPUs (AMD EPYC).", "r²SCAN single point, 2 runs (22 atoms, 4×4×4 k-mesh, spin-polarised): 24 to 43 s each on 4 vCPUs (AMD EPYC).", "r²SCAN relaxation, 2 runs (22 atoms, 5×5×5 k-mesh, spin-polarised): 10 s (5 steps) and 13 s (6 steps) on 16 vCPUs (AMD EPYC).", "r²SCAN single point with band energies, 3 runs (44 atoms, spin-polarised): from 33 s (36 k-points, bands at 10 k-points) to 80 s (72 k-points, bands at 48 k-points) on 16 vCPUs (AMD EPYC), summing to 2.5 min.", "r²SCAN+SOC single point with band energies (44 atoms, 36 k-points, bands at 10 k-points): 9.7 min on 16 vCPUs (AMD EPYC).", "Together these used 9.0 vCPU-hours."]}}